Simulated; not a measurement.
{"fragment": "Zn(C2H5)", "formula": "ZnC2H5", "face": "Co(0001)", "about": "Part of a network of reactions for the thermal atomic layer deposition of Co on itself. The slab was cut from the crystal at rev-vdW-DF2's lattice (a = 2.478, c = 4.003 Å), and is 6.0 Å thick, with its lowest 50% of atoms held. It's a magnet in rev-vdW-DF2, with up to 1.7 μB on an atom, and the learned potentials that proposed its structures take no spin. In rev-vdW-DF2's tests of this slab with Cl, CO and an adatom, a finer k-mesh than the energies' moved an energy of adsorption by up to 0.02 eV (1.2%), a wider cell (where the site was the same) by 0.01 eV (0.7%), and more held layers by 0.02 eV (0.9%), where the percentages are of those energies' mean size. r²SCAN+rVV10 makes the clean slab a stronger magnet than rev-vdW-DF2 does (1.80 μB an atom against 1.67), and can stand apart on it: counted from CH₄ and H₂, it puts a C atom 0.67 eV higher, against at most 0.13 on the pure metals without spin.", "method": "Plane-wave PAW DFT. rev-vdW-DF2 made the structures and vibrations, from starts that learned potentials proposed, and r²SCAN+rVV10, optB88-vdW and RPBE are single points on those structures. optB88-vdW is close kin to rev-vdW-DF2, so their agreement shows little, and RPBE has no dispersion, so it binds large fragments too weakly. A star marks what is adsorbed. Each fragment is alone in its cell on a clean face, where a film that grows is crowded and rough. Energies are electronic, with no zero-point energy unless they say so. The slab is Co64, with its lowest 32 atoms held, in a cell of 0.85 nm² by 25 Å, with a dipole correction. Its k-mesh is 2×2 shifted for structures and 3×3 shifted for energies, which are extrapolated from a Gaussian smearing of 0.2 eV. Each energy had a search for lower electronic states. rev-vdW-DF2's also tested for a magnet, and the other methods have spin only where it found one. Free molecules and solids were relaxed in rev-vdW-DF2 too, in cells and meshes of their own, and each method has one cutoff for them and the slab. Atoms count as bonded within 1.22 times the sum of their covalent radii plus 0.1 Å, and hollows of different stacking aren't told apart. Wavenumbers are with the slab held still, so by the reduced mass the stretch of a bond to one of its atoms is too low, by up to about half where that atom is much the lighter.", "search": "The learned potential PET-MAD relaxed 112 starts, which were made by docking it at random sites. It then tried 64 changes to the lowest. Another learned potential relaxed 144 more starts. DFT relaxed 5 of the proposed structures.", "known_errors": ["Against 9 binding energies of H, O and small molecules on Ru, Rh and Ir, derived from measurements, the mean absolute error was 0.33 eV (29% of the mean size) in rev-vdW-DF2, 0.49 (43%) in r²SCAN+rVV10, 0.33 (29%) in optB88-vdW and 0.29 (25%) in RPBE. In rev-vdW-DF2, all of them were too strong. RPBE's error is mostly that of NH₃ and two alkanes, which it binds too weakly or not at all. In rev-vdW-DF2, 7 differences between them of over 0.2 eV (0.61 on average) were 25% off, and 100% had the right sign. So rev-vdW-DF2 missed our pass mark (0.2 eV and 25%, with differences under 50% off and 85% right in sign). Trends between faces are barely tested. No measured case had a halogen, a precursor or a large ligand, or was on Mo or a compound.", "In all 26 whole reactions that were checked against tabulated enthalpies (of metal halides, carbonyls and RuO₄), all four methods put the way from the gaseous precursor to the film too far uphill, by a mean 1.6 to 1.9 eV a molecule (47% to 57% of the mean size). Their spread doesn't show this error, and how it's shared among the steps is unknown.", "A random 75 early fragments were searched again, about three times as hard and from another seed. In rev-vdW-DF2 that found a state over 0.1 eV lower (3% of a mean formation energy) in 6 of them, by at most 0.8 eV. The larger ones among them had had about 50 to 65 starts on PET-MAD, where later ones have 112."], "first_starts_that_became_something_else_on_PET-MAD": {"Zn* + C2H5*": 29, "Zn* + CH3C* + 2 H*": 1}, "formation_energy_eV": {"reaction": "Zn(solid) + 2 CH4(g) → Zn(C2H5)* + 1.5 H2(g)", "rev-vdW-DF2": 0.77, "r²SCAN+rVV10": 0.95, "optB88-vdW": 0.72, "RPBE": 1.13, "range": "0.41 eV, 46% of their mean size (0.23 eV without RPBE)", "signs": "agree"}, "in_rev-vdW-DF2": {"bonded": "Zn to 3 Co", "bonds_to_the_slab_Å": {"Zn1–Co(s)": [2.53, 2.54, 2.54]}, "own_bonds_Å": {"Zn1–C2": 1.97, "C2–H3": 1.1, "C2–H4": 1.1, "C2–C5": 1.53, "C5–H6": 1.1, "C5–H7": 1.1, "C5–H8": 1.1}, "bader_charge_e": 0.18, "bader_charges_e": {"Zn1": 0.44, "C2": -0.26, "H3": -0.0, "H4": -0.0, "C5": 0.04, "H6": -0.01, "H7": -0.01, "H8": -0.01}, "work_function_eV": {"clean": 5.21, "with_it": 4.93}, "d_band_centre_of_the_bonded_atoms_when_clean_eV": -1.39, "moment_of_the_cell_μB": {"clean": 106.89, "with_it": 106.46}, "largest_move_of_a_slab_atom_Å": 0.02, "wavenumbers_cm-1": "38 46 46 53 70 135 219 222 493 604 888 921 984 1114 1205 1364 1401 1442 1445 2915 2945 2970 2982 3002", "structure_Å": "Zn1 0.00 0.00 2.09; C2 0.32 0.18 4.03; H3 0.31 -0.84 4.45; H4 -0.53 0.73 4.45; C5 1.65 0.89 4.30; H6 2.51 0.35 3.88; H7 1.66 1.91 3.88; H8 1.83 0.99 5.39; Co(s) 1.23 0.73 -0.01; Co(s) -0.01 -1.43 0.00; Co(s) -1.25 0.72 0.00"}, "run_times": ["a search for a fragment's poses with the learned potential PET-MAD (72 atoms): 305 s on 16 vCPUs (AMD EPYC).", "relaxations with a learned potential, and not DFT (72 atoms): 23 s on one shared H100.", "rev-vdW-DF2 relaxation of a slab, 6 runs (64 to 72 atoms): 82 to 558 s each on 16 vCPUs (AMD EPYC, Intel Xeon).", "rev-vdW-DF2 single point on a slab, with a search for lower electronic states, 3 runs (64 to 72 atoms): 125 to 431 s each on 16 vCPUs (AMD EPYC, Intel Xeon).", "r²SCAN+rVV10 single point on a slab, with a search for lower electronic states, 2 runs (64 to 72 atoms): 244 to 301 s each on 16 vCPUs (AMD EPYC).", "optB88-vdW single point on a slab, with a search for lower electronic states, 2 runs (64 to 72 atoms): 136 to 305 s each on 16 vCPUs (AMD EPYC, Intel Xeon).", "RPBE single point on a slab, with a search for lower electronic states, 2 runs (64 to 72 atoms): 103 to 226 s each on 16 vCPUs (AMD EPYC).", "rev-vdW-DF2 force constants of an adsorbate by finite differences in the DFT code, 2 runs (72 atoms): 558 to 1,684 s each on 16 vCPUs (AMD EPYC, Intel Xeon)."]}